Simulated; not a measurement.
{"material": "amorphous La₄₆Hf₃₁Al₂₃ oxide", "nominal_atomic_percent": {"Al": 8.66, "Hf": 11.68, "La": 17.33, "O": 62.34}, "how_its_cells_were_made": "The learned potential PET-MAD-S 1.6 cooled 6 melts of about 100 atoms (starting temperature 4400 to 4500 K) at 96 to 99 K/ps, with its pressure corrected to DFT's, to 45% of their starting temperature, and then to 300 K in a few ps. VASP, in r²SCAN+rVV10 without spin, then relaxed each glass's atoms and volume at 0 K. Springs kept the hot anions from pairing. So fast a quench leaves more disorder than a real glass has, and the composition may really crystallise or unmix.", "cell": "Number 1 of 6. One cell's values scatter about the glass's.", "atoms_in_the_cell": {"Al": 9, "Hf": 12, "La": 17, "O": 63}, "structure": {"method": "A learned potential's quench, last relaxed in r²SCAN+rVV10 by our DFT code.", "cubic_cell_side_angstrom": 11.184, "positions_angstrom": {"Al": [[10.01, 0.92, 10.72], [3.16, 8.02, 4.45], [0.42, 3.25, 1.54], [0.69, 1.42, 4.93], [8.17, 5.03, 5.23], [9.63, 10.85, 4.8], [2.03, 1.05, 10.72], [3.07, 3.26, 1.61], [9.81, 5.59, 2.43]], "Hf": [[4.21, 6.21, 6.87], [7.79, 7.31, 0.97], [5.46, 6.77, 3.14], [9.84, 4.55, 10.5], [7.69, 6.72, 8.41], [2.77, 7.9, 9.41], [5.04, 9.46, 6.56], [4.52, 0.13, 9.15], [9.19, 2.75, 3.48], [7.19, 0.7, 5.97], [0.73, 11.08, 2.17], [10.83, 8.14, 3.5]], "La": [[10.96, 6.61, 7.3], [1.87, 4.1, 9.58], [7.89, 10.1, 8.92], [6.66, 3.33, 8.08], [10.79, 8.89, 10.47], [1.45, 9.69, 6.37], [1.93, 4.6, 4.82], [7.91, 8.2, 5.2], [3.07, 2.07, 6.93], [5.27, 5.54, 10.53], [7.87, 10.46, 2.08], [5.63, 3.62, 4.11], [4.21, 0.36, 3.79], [2.2, 6.33, 1.45], [4.37, 9.59, 0.83], [10.53, 2.06, 7.72], [6.18, 1.9, 0.7]], "O": [[3.51, 9.65, 5.14], [1.5, 8.54, 4.04], [10.17, 2.58, 10.17], [5.43, 1.64, 5.47], [4.71, 2.05, 8.55], [4.41, 2.48, 2.36], [9.98, 11.08, 9.28], [8.85, 10.49, 6.31], [1.8, 2.29, 0.78], [6.83, 5.86, 4.41], [1.27, 3.74, 6.93], [3.79, 7.93, 2.76], [10.96, 1.75, 2.51], [11.12, 9.33, 1.8], [9.36, 6.06, 0.61], [3.42, 4.48, 0.39], [8.46, 0.86, 4.21], [6.98, 7.22, 10.24], [3.14, 9.82, 9.91], [2.62, 10.82, 2.13], [4.05, 8.14, 7.75], [7.62, 3.41, 5.55], [6.32, 10.18, 5.06], [11.0, 5.01, 8.97], [6.57, 8.39, 2.28], [3.15, 5.9, 8.65], [3.78, 0.88, 10.92], [9.42, 4.75, 4.04], [2.32, 1.92, 4.57], [5.66, 11.12, 2.09], [1.29, 7.38, 10.75], [6.02, 10.65, 10.32], [8.59, 0.81, 0.51], [8.61, 9.03, 0.28], [4.05, 5.33, 3.31], [6.86, 8.35, 7.34], [6.28, 5.92, 1.48], [10.47, 8.05, 5.51], [0.89, 0.75, 6.59], [0.47, 0.2, 0.1], [0.55, 4.56, 0.25], [7.36, 2.78, 2.67], [8.34, 4.9, 9.13], [9.22, 9.54, 3.74], [9.91, 3.87, 1.79], [10.46, 2.4, 5.16], [1.73, 3.98, 2.57], [3.91, 7.42, 11.06], [6.11, 10.92, 7.59], [0.24, 6.29, 2.86], [9.38, 7.84, 8.72], [1.07, 8.36, 8.25], [8.97, 7.13, 2.85], [4.93, 7.53, 5.23], [0.15, 11.01, 4.28], [8.1, 1.57, 7.6], [6.33, 3.49, 10.37], [2.49, 6.75, 5.69], [4.05, 4.33, 6.09], [5.9, 5.68, 7.94], [1.74, 1.76, 9.13], [3.58, 10.84, 7.35], [8.61, 6.11, 6.54]]}}, "density": {"method": "The volume that VASP's r²SCAN+rVV10 gave after the learned potential's quench.", "known_error": "It was 4% from the measured density (root mean square) in 45 oxide glasses and dense films.", "g_per_cm3": 6.83}, "thermal_conductivity": {"method": "Calculated by the harmonic theory of Allen and Feldman, in r²SCAN+rVV10 without spin, by our plane-wave PAW DFT code. That relaxed the cell's atoms again at its volume, to 0.003 eV/Å, and found its force constants by perturbation theory, at 500 eV and Γ. They were interpolated to 4×4×4 wavevectors, with the long-ranged forces of the Born charges. A mode's diffusivity sums its couplings to the others by the heat flux, and we gave that sum's delta function a Gaussian's standard deviation of 1 meV, which is four spacings of the lower half of the modes. The modes have Bose–Einstein statistics, and the structure is frozen at every temperature. Anharmonicity, the long free paths of sound waves, any electrons' heat and a film's interfaces are left out.", "known_error": "It usually reads low, and it failed its check on films. For about 55 bulk oxide glasses at room temperature, it gave a median 0.8 of the measured value, and 0.65 to 1.1 for eight in ten. About a quarter of those were measured as diffusivities, which we multiplied by our own heat capacities. For 19 oxide and nitride films the median was 0.8 too, but that range was 0.5 to 1.6, and it predicted the changes between one laboratory's films no better than assuming none. In–Zn and In–Ga–Zn oxides read 0.45 to 0.75, and no oxide of Hf or Zr could be checked. Other temperatures are nearly unchecked, and the cold values can be much lower still, as Si₃N₄'s was at 100 K.", "cautions": ["Some of these results are doubtful; see the notes after them."], "at_300_k_w_per_m_k": 0.797, "along_x_y_and_z_at_300_k_w_per_m_k": [0.772, 0.833, 0.785], "by_temperature_w_per_m_k": {"100 K": 0.437, "150 K": 0.577, "200 K": 0.678, "250 K": 0.748, "300 K": 0.797, "400 K": 0.856, "500 K": 0.889, "600 K": 0.908}, "notes_on_the_results": {"cautions": ["In this cell, some interpolated modes away from Γ are imaginary, and are left out."]}}, "dielectric_response": {"method": "Perturbation theory in r²SCAN+rVV10 by our DFT code, on a shifted 2×2×2 mesh, with the ions' part from the harmonic modes at Γ. One soft mode can dominate that part in a cell.", "known_error": "These weren't themselves checked against measurements. In 356 oxide cells both constants were a median 2% above those of a method in VASP, whose static constant erred by about 25% against measured oxides. That one was 1.6 to 1.8 times too high for five of nine films with much La or Zr, and only 0.4 to 0.6 of the four highest measured constants, those of Nb₂O₅, SrTa₂O₆, LaLuO₃ and a bismuth borate.", "electronic_dielectric_constant": 4.05, "static_dielectric_constant": 26.4, "mean_born_charges_e": {"Al": 2.81, "Hf": 4.79, "La": 4.15, "O": -2.43}}, "run_times": ["r²SCAN+rVV10 relaxation, perturbation theory with a field and Allen–Feldman sums in our DFT code (101 atoms): 745 s on 16 vCPUs (AMD EPYC)."]}